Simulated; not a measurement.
{"formula": "BiIrSe", "space_group": "P2_13", "property": "point defect", "of": {"defect": "Bi vacancy"}, "method": {"name": "DD-RSH-CAM supercell at one k-point, with the atoms held where r²SCAN left them after a search in PBEsol, and corrected for its size", "program": "VASP 6.6.1, with our DFT code for the band gap and the permittivities, our DFT code for the step to the valence-band top, and pydefect 0.10.1 for the correction", "known_error": "This sort of defect wasn't checked systematically, but donors' levels deeper than 0.1 eV were 0.4 eV from measured ones on average, and anion vacancies' 0.2 eV. Any check of this hybrid's levels against measurement, here or in the notes, used r²SCAN's step from the supercell's highest filled level to the valence-band top. None was repeated with the hybrid's own step, which is used here. That step is calculated in our DFT code, and is taken to be the same in VASP."}, "notes": ["This method has missed carriers that trap themselves on low-spin Co in its oxides, so it may miss one on Ir here, and a level near a band edge may in truth be deeper.", "Each charge's spin was chosen in PBEsol, at a k-point that splits degenerate levels, so a higher one may be the true one.", "The remaining notes are on the crystal's structure and ground state.", "Without spin–orbit coupling, the gap in r²SCAN of a compound of Pb, Bi or Po can be far wider than the real one, as it is in PbTe and Bi₂Te₃.", "With spin–orbit coupling a gap in r²SCAN is usually too narrow, so it needn't be nearer the real one than the gap without."], "caution": "Some of these results are doubtful; see the notes after them.", "values": {"host_band_gap_eV": 1.01, "stable_charges": null, "transition_levels": [{"charges": "+1/0", "above_valence_band_eV": 0.38, "below_conduction_band_eV": 0.62}, {"charges": "0/-1", "above_valence_band_eV": null, "below_conduction_band_eV": null}]}, "structure": {"cell": {"a": 6.345}, "sites": [["Bi", "4a", 0.3703, 0.3703, 0.3703], ["Ir", "4a", 0.0132, 0.0132, 0.0132], ["Se", "4a", 0.6208, 0.6208, 0.6208]], "relaxed_in": "r²SCAN", "starting_structure": "a calculated one from the Materials Project"}, "ground_state": {"method": "r²SCAN", "program": "our DFT code", "energy_above_hull_meV_per_atom": 0, "magnetic_order": "none"}, "notes_on_the_results": {"notes": ["Charges from +3 to −3 were calculated, in a supercell of 48 atoms whose images lie 11.0 Å apart. There, at one mean-value k-point, away from Γ, VASP relaxed 23 defect structures with PBEsol, and then, with r²SCAN, the best at each charge that the defect held. A relaxation stops, often at its first step in the second functional, once it is predicted to gain under 4 meV more in the first or 8 meV in the second, and that gain is counted. One that runs out of steps may have up to 50 meV left. The size correction (after Kumagai and Oba) uses a static permittivity of 27.", "VASP then ran DD-RSH-CAM on six of the defect's structures and on the perfect cell, with the atoms held. Those are the states that were stable in r²SCAN or might become so, and the hybrid hasn't tested any other charge. The valence-band top is the perfect cell's highest level, moved by DD-RSH-CAM's own step from its k-point to the true top, and the gap of 1.0 eV is DD-RSH-CAM's by our DFT code. These values leave out spin–orbit coupling, which narrows the ground state's gap by 0.16 eV. The step from the perfect cell's highest filled level to the valence-band top is 0.33 eV, by two DD-RSH-CAM runs in our DFT code on r²SCAN's structures: the perfect supercell at its one k-point, and the crystal's own cell on a k-mesh. Having only one k-point shifts that level, usually downwards through the exact exchange, and counting the step from it cancels that error. DD-RSH-CAM's share of exact exchange falls from 100% at short range to 5% at long range, which is the inverse of the crystal's electronic permittivity, and is half way between at 0.4 Å. Where a band edge is made of d levels whose shell isn't full, DD-RSH-CAM's gap can be far too wide: by 1 to 3 eV in the monoxides from MnO to NiO (Liu et al., 2020, J. Phys.: Condens. Matter 32, 015502). In our tests it is 0.7 eV too wide in TiO₂, whose shell is empty, and in LiCoO₂, whose cobalt has no moment, it is 6.5 eV where HSE06 gives 4.2.", "The study in r²SCAN has these doubts. A separate search, for the crystal's doping limits, found this defect lower, with a formation energy at the valence-band top of 5.44 eV at a charge of −2. So which charges are stable isn't settled, nor is any level or energy that this undercuts. The hybrid ran only on its structures, so a level beside a charge of −2 isn't settled here either.", "A carrier that is widely spread in r²SCAN isn't shown to be localised in the hybrid. In so small a cell its exchange with itself and the size correction then make its level too deep, so that isn't settled.", "As the Fermi level rises through the gap, the defect's charge seems to go from +1 to 0, then −1. (+1/0) lies 0.38 eV above the valence-band top and 0.62 eV below the conduction-band bottom. (0/−1) isn't settled, and came out 0.56 eV above the valence-band top and 0.44 eV below the conduction-band bottom.", "Counting from the valence-band top, the study from r²SCAN's energies, in HSE06's gap of 1.2 eV, has (+1/0) at 0.59 eV; (0/−1) at 0.96 eV. That puts (+1/0) 0.59 eV and (0/−1) 0.22 eV below HSE06's conduction-band bottom. Not all of that study's levels are settled.", "At a charge of +1, its 3 nearest Ir (at first 2.70 Å away) move about 0.15 Å outwards, and its nearest Se (at first 2.75 Å away) moves about 0.3 Å inwards. At a charge of 0, with one unpaired electron and 64% of the atoms' spin on two Ir, its 3 nearest Ir (at first 2.70 Å away) move about 0.1 Å outwards, and its nearest Se (at first 2.75 Å away) moves about 0.25 Å inwards. At a charge of −1, with two unpaired electrons and 69% of the atoms' spin on two Ir, its 3 nearest Ir (at first 2.70 Å away) move about 0.1 Å outwards, and its nearest Se (at first 2.75 Å away) moves about 0.25 Å inwards.", "In DD-RSH-CAM some of the charge is in a band at a charge of −3, so that state is left out.", "These further numbers aren't settled. A state at a charge of −3 isn't counted, since some of the charge is in a band. If it is counted, then by DD-RSH-CAM's own states, at +3, +2, +1, 0, −1 and −3, (−1/−3) lies 0.05 eV below the conduction-band bottom. The energy of so spread an electron depends on the cell. At its one k-point, the perfect crystal's lowest empty level lies 0.17 eV above the conduction-band bottom, and the electron gains up to 0.09 eV by exchange with itself."]}, "run_times": {"this_property": ["Our DFT code, r²SCAN DFPT permittivity and Born charges with their ground state (12 atoms, 5×5×5 k-mesh, further k-points of its own for the field's response): 38 s on 16 vCPUs (AMD EPYC).", "Our DFT code, RPA@r²SCAN dielectric matrix at one q-point with its ground state (12 atoms, 4 k-points, 1,066 empty bands, 150 eV screening cutoff): 32 s on 16 vCPUs (AMD EPYC).", "Our DFT code, DD-RSH-CAM single point, 2 runs (12 atoms, 54 k-points): 51 to 76 s each on 16 vCPUs (AMD EPYC).", "Our DFT code, DD-RSH-CAM's screened stand-in single point with band energies (12 atoms, 54 k-points, bands at 4 k-points): 2.2 min on 16 vCPUs (AMD EPYC).", "Our DFT code, HSE06 single point with band energies (12 atoms, 54 k-points, bands at 4 k-points): 85 s on 16 vCPUs (AMD EPYC).", "Our DFT code, HSE06 single point (12 atoms, 54 k-points): 32 s on 16 vCPUs (AMD EPYC).", "Our DFT code, r²SCAN single point with band energies (12 atoms, 5×5×5 k-mesh, bands at 4 k-points): 17 s on 4 vCPUs (AMD EPYC).", "Our DFT code, r²SCAN DFPT Γ-point phonons, permittivity and Born charges with their ground state (12 atoms, 5×5×5 k-mesh, further k-points of its own for the field's response): 78 s on 16 vCPUs (AMD EPYC).", "pydefect, finite-size charge corrections, 31 runs: 2 to 4 s each on 4 vCPUs, summing to 71 s.", "Our DFT code, DD-RSH-CAM single point of the perfect supercell for the step to the valence-band top (48 atoms, 1 k-point): 63 s on 16 vCPUs (Intel Xeon).", "Our DFT code, DD-RSH-CAM single point with band edges for the step to the valence-band top (12 atoms, 64 k-points): 95 s on 16 vCPUs (Intel Xeon).", "Its runs, timed or not, include those on the perfect crystal, and the semilocal search for the defect's structures."]}}